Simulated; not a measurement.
{"formula": "SiBiP", "space_group": "Pc", "property": "Bader charges", "method": {"name": "r²SCAN+rVV10, with Bader's analysis of the density", "program": "our DFT code", "known_error": "In our tests on over 100 crystals, our DFT code's and VASP's mean charges of an element differed by 0.01 e in the median, and by about 0.3 e at most, in perchlorates, where our DFT code's match a calculation with all the electrons."}, "notes": ["A Bader charge is not an oxidation state: in a salt it's usually smaller, and in an alloy it also counts how the atoms share the space.", "Our own script averages the atoms' charges, and gives any maximum of the density on a bond between two like atoms of a non-metal or metalloid to those atoms.", "Electrons between the atoms, as in an electride, count as an atom's unless the density has a maximum there.", "The values leave out spin–orbit coupling."], "values": {"mean_charges_e": {"Si": 1.46, "Bi": 0.11, "P": -1.57}, "mean_basin_volumes_Å3": {"Si": 12.6, "Bi": 33.6, "P": 28.4}}, "structure": {"cell": {"a": 7.135, "b": 3.454, "c": 6.045, "beta": 89.67}, "sites": [["Si", "2a", 0, 0.2374, 0], ["Bi", "2a", 0.3803, 0.1828, -0.0052], ["P", "2a", 0.8552, 0.2615, 0.6688]], "relaxed_in": "r²SCAN+rVV10", "starting_structure": "a calculated one from the Alexandria database"}, "ground_state": {"method": "r²SCAN+rVV10", "program": "our DFT code", "energy_above_hull_meV_per_atom": 38, "magnetic_order": "none"}, "run_times": {"this_property": ["Our DFT code, r²SCAN+rVV10 single point with Bader charges (6 atoms, 560 k-points): 6 s on 16 vCPUs (AMD EPYC)."]}}